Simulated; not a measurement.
{"formula": "BaY2Si2O7F2", "space_group": "P-1", "property": "point defect", "of": {"defect": "F vacancy", "site": ["F", "2i", 0.346, 0.4817, 0.0705]}, "method": {"name": "DD-RSH-CAM supercell at one k-point, with the atoms held where r²SCAN left them after a search in PBEsol, and corrected for its size", "program": "VASP 6.6.1, with our DFT code for the band gap and the permittivities, and pydefect 0.10.1 for the correction", "known_error": "Seven anion vacancies' levels were 0.2 eV from measured ones on average."}, "notes": ["Only the nearest neighbours are listed, so longer bonds may be left out.", "In our tests on nine oxides of Zn, Cd or main-group metals, DD-RSH-CAM's gap was always wider than the measured one, by 0.7 eV on average. So this gap may be too wide, and levels may lie nearer one edge or both than is given.", "The remaining notes are on the crystal's structure and ground state.", "The gap in r²SCAN is typically 20 to 30% too narrow, by our tests."], "caution": "Some of these results are doubtful; see the notes after them.", "structure": {"cell": {"a": 5.168, "b": 6.842, "c": 11.744, "alpha": 92.96, "beta": 102.14, "gamma": 111.48}, "sites": [["Ba", "2i", 0.094, 0.3803, 0.2497], ["Y", "2i", 0.1729, 0.2017, 0.624], ["Y", "2i", 0.3166, 0.1948, 0.9559], ["Si", "2i", 0.2722, 0.9321, 0.218], ["Si", "2i", 0.372, 0.7516, 0.5656], ["O", "2i", 0.0215, 0.2737, 0.7909], ["O", "2i", 0.1272, 0.8534, 0.5558], ["O", "2i", 0.1722, 0.0587, 0.1168], ["O", "2i", 0.2942, 0.554, 0.6399], ["O", "2i", 0.3171, 0.0689, 0.3476], ["O", "2i", 0.4253, 0.7027, 0.4395], ["O", "2i", 0.448, 0.1183, 0.7846], ["F", "2i", 0.2862, 0.8261, 0.9457], ["F", "2i", 0.346, 0.4817, 0.0705]], "relaxed_in": "r²SCAN", "starting_structure": "a measured one from the Crystallography Open Database"}, "values": {"host_band_gap_eV": 9.04, "stable_charges": [1, 0, -1], "further_charges_may_be_stable": true, "transition_levels": [{"charges": "+1/0", "above_valence_band_eV": 7.08, "below_conduction_band_eV": 1.96}, {"charges": "0/-1", "above_valence_band_eV": 7.64, "below_conduction_band_eV": 1.4}]}, "ground_state": {"method": "r²SCAN", "program": "our DFT code", "energy_above_hull_meV_per_atom": 0, "magnetic_order": "none"}, "notes_on_the_results": {"notes": ["Charges from +1 to −1 were calculated, in a supercell of 84 atoms whose images lie 10.0 Å apart. There, at one mean-value k-point, away from Γ, VASP relaxed eight defect structures with PBEsol, and then, with r²SCAN, the best at each charge that the defect held. A relaxation stops, often at its first step in the second functional, once it is predicted to gain under 4 meV more in the first or 8 meV in the second, and that gain is counted. One that runs out of steps may have up to 50 meV left. The size correction (after Kumagai and Oba) uses a static permittivity of 9.1 to 10.8 by axis. Of two sites it is on the one that is lowest at a charge of +1, by 0.27 eV in PBEsol. Its other charges were started only there, and on another site its levels may differ.", "VASP then ran DD-RSH-CAM on three of the defect's structures and on the perfect cell, with the atoms held. Those are the states that were stable in r²SCAN or might become so, and the hybrid hasn't tested any other charge. The valence-band top is the perfect cell's highest level, moved by r²SCAN's step from its k-point to the true top, and the gap of 9.0 eV is DD-RSH-CAM's by our DFT code. DD-RSH-CAM's share of exact exchange falls from 100% at short range to 33% at long range, which is the inverse of the crystal's electronic permittivity, and is half way between at 0.3 Å.", "As the Fermi level rises through the gap, the defect's charge goes from +1 to 0, then −1. (+1/0) lies 7.08 eV above the valence-band top and 1.96 eV below the conduction-band bottom. (0/−1) lies 7.64 eV above the valence-band top and 1.40 eV below the conduction-band bottom.", "Counting from the valence-band top, the study from r²SCAN's energies, in HSE06's gap of 6.9 eV, has (+1/0) at 5.34 eV; (0/−1) at 6.14 eV. That puts (+1/0) 1.59 eV and (0/−1) 0.79 eV below HSE06's conduction-band bottom.", "At a charge of +1, one F atom nearby moves 1.2 Å, to lie between two empty sites, and then has 2 Y at 2.19 Å. At a charge of 0, with one unpaired electron and 72% of the atoms' spin on two Y, its 2 nearest Y (at first 2.26 to 2.35 Å away) move by under 0.05 Å on average, its nearest F (at first 2.49 Å away) moves about 0.1 Å inwards, and its nearest Ba (at first 2.69 Å away) moves about 0.05 Å inwards. At a charge of −1, its 2 nearest Y (at first 2.26 to 2.35 Å away) move about 0.1 Å inwards, its nearest F (at first 2.49 Å away) moves about 0.05 Å outwards, and its nearest Ba (at first 2.69 Å away) moves about 0.05 Å inwards.", "The study in r²SCAN has these doubts, which the hybrid hasn't tested. With the Fermi level at the conduction-band bottom, O on F's site and a distant vacancy of O together cost 2.8 eV less, so there this vacancy may turn into such a pair."]}, "run_times": {"this_property": ["Our DFT code, r²SCAN DFPT permittivity and Born charges with their ground state (28 atoms, 30 k-points, further k-points of its own for the field's response): 30 s on 16 vCPUs (AMD EPYC).", "Our DFT code, RPA@r²SCAN dielectric matrix at one q-point with its ground state (28 atoms, 4 k-points, 1,560 empty bands, 150 eV screening cutoff): 82 s on 16 vCPUs (AMD EPYC).", "Our DFT code, DD-RSH-CAM single point (28 atoms, 18 k-points): 2.5 min on 16 vCPUs (AMD EPYC).", "Our DFT code, DD-RSH-CAM's screened stand-in single point with band energies (28 atoms, 18 k-points, bands at 1 k-point): 3.0 min on 16 vCPUs (AMD EPYC).", "Our DFT code, r²SCAN single point (28 atoms, 30 k-points): 21 s on 4 vCPUs (Intel Xeon Platinum 8488C).", "Our DFT code, HSE06 single point with band energies (28 atoms, 18 k-points, bands at 1 k-point): 2.9 min on 16 vCPUs (AMD EPYC).", "Our DFT code, r²SCAN single point with band energies (28 atoms, 72 k-points, bands at 4 k-points): 14 s on 16 vCPUs (AMD EPYC).", "Our DFT code, r²SCAN DFPT Γ-point phonons, permittivity and Born charges with their ground state (28 atoms, 30 k-points, further k-points of its own for the field's response): 90 s on 16 vCPUs (AMD EPYC).", "pydefect, finite-size charge corrections, 9 runs: 2 to 4 s each on 4 vCPUs (AMD EPYC), summing to 26 s.", "Its runs, timed or not, include those on the perfect crystal, and the semilocal search for the defect's structures."]}}